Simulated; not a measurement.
{"formula": "CaTiGe2O7", "space_group": "C2", "property": "piezoelectric response", "method": {"name": "r²SCAN, from the Berry phases and stresses of strained cells, the Born charges and the vibrations at Γ, at 0 K", "program": "dft", "known_error": "In our tests of r²SCAN on three crystals like wurtzite, d₃₃ was 2 to 20% from the measured one, and a soft crystal's coefficients, or those whose electrons' and atoms' parts largely cancel, can be much further off."}, "notes": ["The coefficients are the independent ones of one domain, in Voigt's notation, with x along a and y in the plane of a and b. e is for a held strain, and d for a free crystal. Both change sign in the inverted crystal.", "The remaining notes are on the crystal's structure and ground state.", "In a wide-gap oxide of Ti, V, Nb, Ta, Mo or W, the gap in r²SCAN is typically 0 to 15% below the measured edge of absorption, by our tests."], "structure": {"cell": {"a": 6.869, "b": 8.44, "c": 4.776, "beta": 100.44}, "sites": [["Ca", "2a", 0, 0, 0], ["Ti", "2a", 0, 0.5968, 0], ["Ge", "4c", 0.2222, 0.2732, 0.4259], ["O", "2b", 0, 0.1869, 0.5], ["O", "4c", 0.1097, 0.7848, 0.2598], ["O", "4c", 0.1705, 0.4493, 0.2317], ["O", "4c", 0.2182, 0.6253, 0.8014]], "relaxed_in": "r²SCAN", "starting_structure": "a calculated one from the Alexandria database"}, "values": {"largest_longitudinal_e_C_per_m2": null, "largest_longitudinal_d_pC_per_N": null, "largest_shear_d_pC_per_N": null, "size_of_hydrostatic_d_pC_per_N": null, "largest_longitudinal_g_mV_m_per_N": null, "largest_thickness_coupling_k2_percent": null, "largest_shear_thickness_coupling_k2_percent": null, "largest_clamped_film_e31f_C_per_m2": null, "largest_harvesting_figure_GPa": null, "e_C_per_m2": null, "d_pC_per_N": null}, "ground_state": {"method": "r²SCAN", "program": "dft", "energy_above_hull_meV_per_atom": 29, "magnetic_order": "none"}, "notes_on_the_results": {"notes": ["No reliable coefficients were found. With the atoms free, the lowest eigenvalue of the elastic constants, which counts a shear's constant twice, is −167.7 GPa, and still −57.0 GPa with the vibrations and strains stiffened by their likely error, so in this method the structure is mechanically unstable. The lowest eigenvalue belongs to a strain in the proportions ε₄ = 1, ε₆ = −0.2, with x along a and y in the plane of a and b. What the strained cells gave in r²SCAN follows. Those numbers are for a cell that is held in this shape, and don't count as results. Elastic constants, with the atoms free and no field: C₁₁ = 235, C₁₂ = 97.2, C₁₃ = 117, C₂₂ = 179, C₂₃ = 110, C₃₃ = 226, C₄₄ = −77.3, C₅₅ = 80.9, C₆₆ = 54.7, C₁₅ = 6.9, C₂₅ = 35.8, C₃₅ = 23.2 and C₄₆ = 30.1 GPa. Piezoelectric stress coefficients, with x along a and y in the plane of a and b: e₁₄ = 6.89, e₁₆ = −0.39, e₂₁ = −0.31, e₂₂ = −0.61, e₂₃ = −0.76, e₂₅ = 0.07, e₃₄ = −4.00 and e₃₆ = 0.36 C/m²."]}, "run_times": {"this_property": ["r²SCAN DFPT Γ-point phonons, permittivity and Born charges with their ground state (11 atoms, 75 k-points, further k-points of its own for the field's response): 24 s on 16 vCPUs (AMD EPYC).", "r²SCAN single point with Berry-phase polarisation, 9 runs (11 atoms, 150 k-points): 26 to 41 s each on 4 vCPUs (Intel Xeon), summing to 5.0 min.", "Together these used 26 vCPU-minutes."]}}